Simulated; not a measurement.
{"formula": "La7GaCl12", "space_group": "R-3", "property": "Bader charges", "method": {"name": "r²SCAN+rVV10, with Bader's analysis of the density", "program": "our DFT code", "known_error": "In our tests on over 100 crystals, our DFT code's and VASP's mean charges of an element differed by 0.01 e in the median, and by about 0.3 e at most, in perchlorates, where our DFT code's match a calculation with all the electrons."}, "notes": ["Sites are numbered by element in the order of the structure's list, and are given only where an element's atoms differ by 0.05 e or more.", "A Bader charge is not an oxidation state: in a salt it's usually smaller, and in an alloy it also counts how the atoms share the space.", "Our own script averages the atoms' charges, and gives any maximum of the density on a bond between two like atoms of a non-metal or metalloid to those atoms.", "The remaining notes are on the crystal's structure and ground state.", "r²SCAN+rVV10 can choose the wrong magnetic order, or give one to a crystal that really has none."], "caution": "The crystal's structure or ground state is in some doubt; see the notes after the results.", "values": {"mean_charges_e": {"La": 1.61, "Ga": -1.94, "Cl": -0.78}, "charges_of_unlike_sites_e": {"La1": 1.01, "La2": 1.71}, "mean_basin_volumes_Å3": {"La": 23.8, "Ga": 33.5, "Cl": 33.2}}, "structure": {"cell": {"a": 15.36, "c": 8.97}, "sites": [["La", "3a", 0, 0, 0], ["La", "18f", 0.0368, 0.1703, 0.3012], ["Ga", "3b", 0, 0, 0.5], ["Cl", "18f", 0.0389, 0.5806, 0.1635], ["Cl", "18f", 0.0419, 0.1908, 0.8534]], "relaxed_in": "r²SCAN+rVV10", "starting_structure": "a calculated one from the Alexandria database"}, "ground_state": {"method": "r²SCAN+rVV10", "program": "our DFT code", "energy_above_hull_meV_per_atom": 69, "magnetic_order": "antiferromagnetic"}, "notes_on_the_results": {"notes": ["The basins leave out 2% of the cell, where the density is under 0.001 electrons per bohr³.", "The remaining notes are on the crystal's structure and ground state.", "In r²SCAN+rVV10, a gap as narrow as this crystal's is often half the real one, or less."]}, "run_times": {"this_property": ["Our DFT code, r²SCAN+rVV10 single point with Bader charges (40 atoms, 108 k-points, spin-polarised): 44 min on 16 vCPUs (Intel Xeon)."]}}